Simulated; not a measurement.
{"series": "the step X• + HCl → X–Cl + H (X is the site's own atom), at the dangling bonds in a stack of SiO₂ on the polar faces of 4H-SiC", "what_changes": "the site", "about": "These values are gathered from the members' own records, and the series may have further members that aren't given here. A pair of members is compared in the methods that have both. The methods disagree on it if two put it in opposite orders, each by more than any stated margin, and it's otherwise too close to tell if one is within that margin. Signs are counted likewise. A percentage is null where the mean size is within the margin. Agreement between methods doesn't show that they're right.", "quantities": [{"quantity": "the barrier from the start, in eV", "methods_and_checks": ["Plane-wave PAW DFT, with waves that fade out about a cutoff of 510 eV and end at 561, the one k-point (¼, ¼, ¼) and 0.01 eV of Gaussian smearing. A learned potential proposed each route, and r²SCAN and HSE06 each relaxed its ends and its elastic band, unless a member's note says otherwise. The other hybrids are single points on HSE06's path, and the other functionals on r²SCAN's. Each member has its own lowest route, so the partner atoms can differ, as well as what the series changes. A route has a start and an end. Each is this route's own local minimum, with the reactants or the products side by side, and their lowest form can lie well under it. A site alone was relaxed once from the clean stack's structure, with no search for lower forms. Against 10 measured activation energies of H₂'s reaction with dangling bonds and of the H's loss, with zero-point terms, HSE06 was 0.35 eV off on average (16% of their size). That missed our marks, but beat predicting no change between like cases. The others' mean misses were: HISS 0.36 eV (17%), r²SCAN 0.39 eV (18%). At the Si and Ge of a channel, its barriers counted from H₂ in the gas were on average 0.33 eV too low (21%), and its energies to free an H atom 0.48 eV too high (18%). Some of the measured barriers count from H₂ dissolved in the oxide, which could move that first error by 0.1 eV (6%) either way. Those are all in Si, SiGe, SiC or SiO₂, and no other material's, passivant's or step's energy was checked."], "members": [{"member": "a dangling bond on Si, backed by three C, at H183, 0.8 Å into the 4H-SiC from interface 1, the Si face, (0001), of 4H-SiC under SiO₂", "note": "In HSE06 and r²SCAN the H that is given off ends bonded to Si178, and not as a free atom. In HSE06 the program warned that an end may lie above its minimum, which would make the barrier from it too low. In r²SCAN another route's start, with the reactants placed otherwise, lies 0.17 eV under this one's, so the barrier from there is that much higher.", "HSE06": 1.47, "HISS": 1.55, "LC-ωPBE": 1.64, "r²SCAN": 1.36, "r²SCAN+rVV10": 1.34, "RPBE": 1.45}, {"member": "a dangling bond on Si, backed by three O, at H189, 4.6 Å into the amorphous SiO₂ from interface 1, the Si face, (0001), of 4H-SiC under SiO₂", "note": "In HSE06 the top still has the end's bonds unstretched. They change between other images, where a top of their own wasn't climbed, and could be higher.", "HSE06": 0.42, "HISS": 0.43, "LC-ωPBE": 0.43, "r²SCAN": 0.4, "r²SCAN+rVV10": 0.4, "RPBE": 0.46}], "agreement": {"margin": 0.05, "all methods": {"on_each_member's_sign": {"agree": 2, "disagree": 0}, "on_each_pair's_order": {"agree": 1, "disagree": 0}}, "HISS against HSE06": {"on_each_member's_sign": {"agree": 2, "disagree": 0}, "on_each_pair's_order": {"agree": 1, "disagree": 0}, "mean_difference": 0.045, "mean_absolute_difference_as_percent_of_the_mean_size": 4.8, "mean_absolute_difference_in_changes_between_members_as_percent_of_their_mean_size": 6.7}, "LC-ωPBE against HSE06": {"on_each_member's_sign": {"agree": 2, "disagree": 0}, "on_each_pair's_order": {"agree": 1, "disagree": 0}, "mean_difference": 0.09, "mean_absolute_difference_as_percent_of_the_mean_size": 9.5, "mean_absolute_difference_in_changes_between_members_as_percent_of_their_mean_size": 15.2}, "r²SCAN against HSE06": {"on_each_member's_sign": {"agree": 2, "disagree": 0}, "on_each_pair's_order": {"agree": 1, "disagree": 0}, "mean_difference": -0.065, "mean_absolute_difference_as_percent_of_the_mean_size": 6.9, "mean_absolute_difference_in_changes_between_members_as_percent_of_their_mean_size": 8.6}, "r²SCAN+rVV10 against HSE06": {"on_each_member's_sign": {"agree": 2, "disagree": 0}, "on_each_pair's_order": {"agree": 1, "disagree": 0}, "mean_difference": -0.075, "mean_absolute_difference_as_percent_of_the_mean_size": 7.9, "mean_absolute_difference_in_changes_between_members_as_percent_of_their_mean_size": 10.5}, "RPBE against HSE06": {"on_each_member's_sign": {"agree": 2, "disagree": 0}, "on_each_pair's_order": {"agree": 1, "disagree": 0}, "mean_difference": 0.01, "mean_absolute_difference_as_percent_of_the_mean_size": 3.2, "mean_absolute_difference_in_changes_between_members_as_percent_of_their_mean_size": 5.7}}}, {"quantity": "the reverse barrier, in eV", "methods_and_checks": ["Plane-wave PAW DFT, with waves that fade out about a cutoff of 510 eV and end at 561, the one k-point (¼, ¼, ¼) and 0.01 eV of Gaussian smearing. A learned potential proposed each route, and r²SCAN and HSE06 each relaxed its ends and its elastic band, unless a member's note says otherwise. The other hybrids are single points on HSE06's path, and the other functionals on r²SCAN's. Each member has its own lowest route, so the partner atoms can differ, as well as what the series changes. A route has a start and an end. Each is this route's own local minimum, with the reactants or the products side by side, and their lowest form can lie well under it. A site alone was relaxed once from the clean stack's structure, with no search for lower forms. Against 10 measured activation energies of H₂'s reaction with dangling bonds and of the H's loss, with zero-point terms, HSE06 was 0.35 eV off on average (16% of their size). That missed our marks, but beat predicting no change between like cases. The others' mean misses were: HISS 0.36 eV (17%), r²SCAN 0.39 eV (18%). At the Si and Ge of a channel, its barriers counted from H₂ in the gas were on average 0.33 eV too low (21%), and its energies to free an H atom 0.48 eV too high (18%). Some of the measured barriers count from H₂ dissolved in the oxide, which could move that first error by 0.1 eV (6%) either way. Those are all in Si, SiGe, SiC or SiO₂, and no other material's, passivant's or step's energy was checked."], "members": [{"member": "a dangling bond on Si, backed by three C, at H183, 0.8 Å into the 4H-SiC from interface 1, the Si face, (0001), of 4H-SiC under SiO₂", "note": "In HSE06 and r²SCAN the H that is given off ends bonded to Si178, and not as a free atom. In HSE06 the program warned that an end may lie above its minimum, which would make the barrier from it too low. In r²SCAN another route's start, with the reactants placed otherwise, lies 0.17 eV under this one's, so the barrier from there is that much higher.", "HSE06": 2.42, "HISS": 2.75, "LC-ωPBE": 2.87, "r²SCAN": 2.43, "r²SCAN+rVV10": 2.41, "RPBE": 2.07}, {"member": "a dangling bond on Si, backed by three O, at H189, 4.6 Å into the amorphous SiO₂ from interface 1, the Si face, (0001), of 4H-SiC under SiO₂", "note": "In HSE06 the top still has the end's bonds unstretched. They change between other images, where a top of their own wasn't climbed, and could be higher.", "HSE06": 0.62, "HISS": 0.73, "LC-ωPBE": 0.73, "r²SCAN": 0.58, "r²SCAN+rVV10": 0.6, "RPBE": 0.43}], "agreement": {"margin": 0.05, "all methods": {"on_each_member's_sign": {"agree": 2, "disagree": 0}, "on_each_pair's_order": {"agree": 1, "disagree": 0}}, "HISS against HSE06": {"on_each_member's_sign": {"agree": 2, "disagree": 0}, "on_each_pair's_order": {"agree": 1, "disagree": 0}, "mean_difference": 0.22, "mean_absolute_difference_as_percent_of_the_mean_size": 14.5, "mean_absolute_difference_in_changes_between_members_as_percent_of_their_mean_size": 12.2}, "LC-ωPBE against HSE06": {"on_each_member's_sign": {"agree": 2, "disagree": 0}, "on_each_pair's_order": {"agree": 1, "disagree": 0}, "mean_difference": 0.28, "mean_absolute_difference_as_percent_of_the_mean_size": 18.4, "mean_absolute_difference_in_changes_between_members_as_percent_of_their_mean_size": 18.9}, "r²SCAN against HSE06": {"on_each_member's_sign": {"agree": 2, "disagree": 0}, "on_each_pair's_order": {"agree": 1, "disagree": 0}, "mean_difference": -0.015, "mean_absolute_difference_as_percent_of_the_mean_size": 1.6, "mean_absolute_difference_in_changes_between_members_as_percent_of_their_mean_size": 2.8}, "r²SCAN+rVV10 against HSE06": {"on_each_member's_sign": {"agree": 2, "disagree": 0}, "on_each_pair's_order": {"agree": 1, "disagree": 0}, "mean_difference": -0.015, "mean_absolute_difference_as_percent_of_the_mean_size": 1.0, "mean_absolute_difference_in_changes_between_members_as_percent_of_their_mean_size": 0.6}, "RPBE against HSE06": {"on_each_member's_sign": {"agree": 2, "disagree": 0}, "on_each_pair's_order": {"agree": 1, "disagree": 0}, "mean_difference": -0.27, "mean_absolute_difference_as_percent_of_the_mean_size": 17.8, "mean_absolute_difference_in_changes_between_members_as_percent_of_their_mean_size": 8.9}}}, {"quantity": "the reaction energy, in eV", "methods_and_checks": ["Plane-wave PAW DFT, with waves that fade out about a cutoff of 510 eV and end at 561, the one k-point (¼, ¼, ¼) and 0.01 eV of Gaussian smearing. A learned potential proposed each route, and r²SCAN and HSE06 each relaxed its ends and its elastic band, unless a member's note says otherwise. The other hybrids are single points on HSE06's path, and the other functionals on r²SCAN's. Each member has its own lowest route, so the partner atoms can differ, as well as what the series changes. A route has a start and an end. Each is this route's own local minimum, with the reactants or the products side by side, and their lowest form can lie well under it. A site alone was relaxed once from the clean stack's structure, with no search for lower forms. Against 10 measured activation energies of H₂'s reaction with dangling bonds and of the H's loss, with zero-point terms, HSE06 was 0.35 eV off on average (16% of their size). That missed our marks, but beat predicting no change between like cases. The others' mean misses were: HISS 0.36 eV (17%), r²SCAN 0.39 eV (18%). At the Si and Ge of a channel, its barriers counted from H₂ in the gas were on average 0.33 eV too low (21%), and its energies to free an H atom 0.48 eV too high (18%). Some of the measured barriers count from H₂ dissolved in the oxide, which could move that first error by 0.1 eV (6%) either way. Those are all in Si, SiGe, SiC or SiO₂, and no other material's, passivant's or step's energy was checked."], "members": [{"member": "a dangling bond on Si, backed by three C, at H183, 0.8 Å into the 4H-SiC from interface 1, the Si face, (0001), of 4H-SiC under SiO₂", "note": "In HSE06 and r²SCAN the H that is given off ends bonded to Si178, and not as a free atom. In HSE06 the program warned that an end may lie above its minimum, which would make the barrier from it too low. In r²SCAN another route's start, with the reactants placed otherwise, lies 0.17 eV under this one's, so the barrier from there is that much higher.", "HSE06": -0.95, "HISS": -1.2, "LC-ωPBE": -1.23, "r²SCAN": -1.07, "r²SCAN+rVV10": -1.06, "RPBE": -0.62}, {"member": "a dangling bond on Si, backed by three O, at H189, 4.6 Å into the amorphous SiO₂ from interface 1, the Si face, (0001), of 4H-SiC under SiO₂", "note": "In HSE06 the top still has the end's bonds unstretched. They change between other images, where a top of their own wasn't climbed, and could be higher.", "HSE06": -0.19, "HISS": -0.3, "LC-ωPBE": -0.3, "r²SCAN": -0.18, "r²SCAN+rVV10": -0.2, "RPBE": 0.03}], "agreement": {"margin": 0.05, "all methods": {"on_each_member's_sign": {"agree": 1, "disagree": 0, "too_close_to_tell": 1}, "on_each_pair's_order": {"agree": 1, "disagree": 0}}, "HISS against HSE06": {"on_each_member's_sign": {"agree": 2, "disagree": 0}, "on_each_pair's_order": {"agree": 1, "disagree": 0}, "mean_difference": -0.18, "mean_absolute_difference_as_percent_of_the_mean_size": 31.6, "mean_absolute_difference_in_changes_between_members_as_percent_of_their_mean_size": 18.4}, "LC-ωPBE against HSE06": {"on_each_member's_sign": {"agree": 2, "disagree": 0}, "on_each_pair's_order": {"agree": 1, "disagree": 0}, "mean_difference": -0.195, "mean_absolute_difference_as_percent_of_the_mean_size": 34.2, "mean_absolute_difference_in_changes_between_members_as_percent_of_their_mean_size": 22.4}, "r²SCAN against HSE06": {"on_each_member's_sign": {"agree": 2, "disagree": 0}, "on_each_pair's_order": {"agree": 1, "disagree": 0}, "mean_difference": -0.055, "mean_absolute_difference_as_percent_of_the_mean_size": 11.4, "mean_absolute_difference_in_changes_between_members_as_percent_of_their_mean_size": 17.1}, "r²SCAN+rVV10 against HSE06": {"on_each_member's_sign": {"agree": 2, "disagree": 0}, "on_each_pair's_order": {"agree": 1, "disagree": 0}, "mean_difference": -0.06, "mean_absolute_difference_as_percent_of_the_mean_size": 10.5, "mean_absolute_difference_in_changes_between_members_as_percent_of_their_mean_size": 13.2}, "RPBE against HSE06": {"on_each_member's_sign": {"agree": 1, "disagree": 0, "too_close_to_tell": 1}, "on_each_pair's_order": {"agree": 1, "disagree": 0}, "mean_difference": 0.275, "mean_absolute_difference_as_percent_of_the_mean_size": 48.2, "mean_absolute_difference_in_changes_between_members_as_percent_of_their_mean_size": 14.5}}}, {"quantity": "the top's height over the separated reactants, with the site neutral, any molecule in the gas and any carrier at the band edge of 4H-SiC, in eV", "methods_and_checks": ["Plane-wave PAW DFT, with waves that fade out about a cutoff of 510 eV and end at 561, the one k-point (¼, ¼, ¼) and 0.01 eV of Gaussian smearing. A learned potential proposed each route, and r²SCAN and HSE06 each relaxed its ends and its elastic band, unless a member's note says otherwise. The other hybrids are single points on HSE06's path, and the other functionals on r²SCAN's. Each member has its own lowest route, so the partner atoms can differ, as well as what the series changes. A route has a start and an end. Each is this route's own local minimum, with the reactants or the products side by side, and their lowest form can lie well under it. A site alone was relaxed once from the clean stack's structure, with no search for lower forms. Against 10 measured activation energies of H₂'s reaction with dangling bonds and of the H's loss, with zero-point terms, HSE06 was 0.35 eV off on average (16% of their size). That missed our marks, but beat predicting no change between like cases. The others' mean misses were: HISS 0.36 eV (17%), r²SCAN 0.39 eV (18%). At the Si and Ge of a channel, its barriers counted from H₂ in the gas were on average 0.33 eV too low (21%), and its energies to free an H atom 0.48 eV too high (18%). Some of the measured barriers count from H₂ dissolved in the oxide, which could move that first error by 0.1 eV (6%) either way. Those are all in Si, SiGe, SiC or SiO₂, and no other material's, passivant's or step's energy was checked."], "members": [{"member": "a dangling bond on Si, backed by three C, at H183, 0.8 Å into the 4H-SiC from interface 1, the Si face, (0001), of 4H-SiC under SiO₂", "note": "In HSE06 and r²SCAN the H that is given off ends bonded to Si178, and not as a free atom. In HSE06 the program warned that an end may lie above its minimum, which would make the barrier from it too low. In r²SCAN another route's start, with the reactants placed otherwise, lies 0.17 eV under this one's, so the barrier from there is that much higher.", "HSE06": 2.27, "HISS": 2.26, "LC-ωPBE": 2.41, "r²SCAN": 1.96, "r²SCAN+rVV10": 1.62, "RPBE": 2.89}, {"member": "a dangling bond on Si, backed by three O, at H189, 4.6 Å into the amorphous SiO₂ from interface 1, the Si face, (0001), of 4H-SiC under SiO₂", "note": "In HSE06 the top still has the end's bonds unstretched. They change between other images, where a top of their own wasn't climbed, and could be higher.", "HSE06": 0.62, "HISS": 0.6, "LC-ωPBE": 0.69, "r²SCAN": 0.35, "r²SCAN+rVV10": 0.07, "RPBE": 1.03}], "agreement": {"margin": 0.05, "all methods": {"on_each_member's_sign": {"agree": 2, "disagree": 0}, "on_each_pair's_order": {"agree": 1, "disagree": 0}}, "HISS against HSE06": {"on_each_member's_sign": {"agree": 2, "disagree": 0}, "on_each_pair's_order": {"agree": 1, "disagree": 0}, "mean_difference": -0.015, "mean_absolute_difference_as_percent_of_the_mean_size": 1.0, "mean_absolute_difference_in_changes_between_members_as_percent_of_their_mean_size": 0.6}, "LC-ωPBE against HSE06": {"on_each_member's_sign": {"agree": 2, "disagree": 0}, "on_each_pair's_order": {"agree": 1, "disagree": 0}, "mean_difference": 0.105, "mean_absolute_difference_as_percent_of_the_mean_size": 7.3, "mean_absolute_difference_in_changes_between_members_as_percent_of_their_mean_size": 4.2}, "r²SCAN against HSE06": {"on_each_member's_sign": {"agree": 2, "disagree": 0}, "on_each_pair's_order": {"agree": 1, "disagree": 0}, "mean_difference": -0.29, "mean_absolute_difference_as_percent_of_the_mean_size": 20.1, "mean_absolute_difference_in_changes_between_members_as_percent_of_their_mean_size": 2.4}, "r²SCAN+rVV10 against HSE06": {"on_each_member's_sign": {"agree": 2, "disagree": 0}, "on_each_pair's_order": {"agree": 1, "disagree": 0}, "mean_difference": -0.6, "mean_absolute_difference_as_percent_of_the_mean_size": 41.5, "mean_absolute_difference_in_changes_between_members_as_percent_of_their_mean_size": 6.1}, "RPBE against HSE06": {"on_each_member's_sign": {"agree": 2, "disagree": 0}, "on_each_pair's_order": {"agree": 1, "disagree": 0}, "mean_difference": 0.515, "mean_absolute_difference_as_percent_of_the_mean_size": 35.6, "mean_absolute_difference_in_changes_between_members_as_percent_of_their_mean_size": 12.7}}}, {"quantity": "the reaction energy between the separated reactants and products, in eV", "methods_and_checks": ["Plane-wave PAW DFT, with waves that fade out about a cutoff of 510 eV and end at 561, the one k-point (¼, ¼, ¼) and 0.01 eV of Gaussian smearing. A learned potential proposed each route, and r²SCAN and HSE06 each relaxed its ends and its elastic band, unless a member's note says otherwise. The other hybrids are single points on HSE06's path, and the other functionals on r²SCAN's. Each member has its own lowest route, so the partner atoms can differ, as well as what the series changes. A route has a start and an end. Each is this route's own local minimum, with the reactants or the products side by side, and their lowest form can lie well under it. A site alone was relaxed once from the clean stack's structure, with no search for lower forms. Against 10 measured activation energies of H₂'s reaction with dangling bonds and of the H's loss, with zero-point terms, HSE06 was 0.35 eV off on average (16% of their size). That missed our marks, but beat predicting no change between like cases. The others' mean misses were: HISS 0.36 eV (17%), r²SCAN 0.39 eV (18%). At the Si and Ge of a channel, its barriers counted from H₂ in the gas were on average 0.33 eV too low (21%), and its energies to free an H atom 0.48 eV too high (18%). Some of the measured barriers count from H₂ dissolved in the oxide, which could move that first error by 0.1 eV (6%) either way. Those are all in Si, SiGe, SiC or SiO₂, and no other material's, passivant's or step's energy was checked."], "members": [{"member": "a dangling bond on Si, backed by three C, at H183, 0.8 Å into the 4H-SiC from interface 1, the Si face, (0001), of 4H-SiC under SiO₂", "note": "In HSE06 and r²SCAN the H that is given off ends bonded to Si178, and not as a free atom. In HSE06 the program warned that an end may lie above its minimum, which would make the barrier from it too low. In r²SCAN another route's start, with the reactants placed otherwise, lies 0.17 eV under this one's, so the barrier from there is that much higher.", "HSE06": 1.7, "HISS": 1.56, "LC-ωPBE": 1.55, "r²SCAN": 1.59, "r²SCAN+rVV10": 1.33, "RPBE": 2.36}, {"member": "a dangling bond on Si, backed by three O, at H189, 4.6 Å into the amorphous SiO₂ from interface 1, the Si face, (0001), of 4H-SiC under SiO₂", "note": "In HSE06 the top still has the end's bonds unstretched. They change between other images, where a top of their own wasn't climbed, and could be higher.", "HSE06": -0.09, "HISS": -0.21, "LC-ωPBE": -0.13, "r²SCAN": -0.19, "r²SCAN+rVV10": -0.4, "RPBE": 0.38}], "agreement": {"margin": 0.05, "all methods": {"on_each_member's_sign": {"agree": 1, "disagree": 1}, "on_each_pair's_order": {"agree": 1, "disagree": 0}}, "HISS against HSE06": {"on_each_member's_sign": {"agree": 2, "disagree": 0}, "on_each_pair's_order": {"agree": 1, "disagree": 0}, "mean_difference": -0.13, "mean_absolute_difference_as_percent_of_the_mean_size": 14.5, "mean_absolute_difference_in_changes_between_members_as_percent_of_their_mean_size": 1.1}, "LC-ωPBE against HSE06": {"on_each_member's_sign": {"agree": 2, "disagree": 0}, "on_each_pair's_order": {"agree": 1, "disagree": 0}, "mean_difference": -0.095, "mean_absolute_difference_as_percent_of_the_mean_size": 10.6, "mean_absolute_difference_in_changes_between_members_as_percent_of_their_mean_size": 6.1}, "r²SCAN against HSE06": {"on_each_member's_sign": {"agree": 2, "disagree": 0}, "on_each_pair's_order": {"agree": 1, "disagree": 0}, "mean_difference": -0.105, "mean_absolute_difference_as_percent_of_the_mean_size": 11.7, "mean_absolute_difference_in_changes_between_members_as_percent_of_their_mean_size": 0.6}, "r²SCAN+rVV10 against HSE06": {"on_each_member's_sign": {"agree": 2, "disagree": 0}, "on_each_pair's_order": {"agree": 1, "disagree": 0}, "mean_difference": -0.34, "mean_absolute_difference_as_percent_of_the_mean_size": 38.0, "mean_absolute_difference_in_changes_between_members_as_percent_of_their_mean_size": 3.4}, "RPBE against HSE06": {"on_each_member's_sign": {"agree": 1, "disagree": 1}, "on_each_pair's_order": {"agree": 1, "disagree": 0}, "mean_difference": 0.565, "mean_absolute_difference_as_percent_of_the_mean_size": 63.1, "mean_absolute_difference_in_changes_between_members_as_percent_of_their_mean_size": 10.6}}}]}